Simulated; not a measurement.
{"material": "amorphous Zn₇₉Al₂₁ oxide", "family": "amorphous oxide semiconductors", "design": {"base": "Zn", "second": "Al", "second_percent": 21, "third": null, "third_percent": 0, "fourth": null, "fourth_percent": 0}, "nominal_atomic_percent": {"Al": 9.98, "O": 52.49, "Zn": 37.53}, "method": "One cell of this glass, which learned potentials quenched from the melt and DFT then relaxed. One cell's values scatter about the glass's. Springs kept the hot anions from pairing. So fast a quench leaves more disorder than a real glass has, and the composition may really crystallise or unmix. VASP then calculated the cells in r²SCAN+rVV10 at one k-point, without spin. A cell counts as relaxed if no force is over 0.15 eV/Å. A learned potential proposes how the ions follow a strain or a field, and directions in which it slides are pinned. That can leave one cell's modulus a fifth too high. The moduli are Voigt's averages, an upper bound. Neighbours are counted within 1.32 times the cation's usual distance to its three nearest anions, and their means are over the cations. The mean bond length averages each kind of bond's median. The formation energy is from the elements' crystals and molecules, whose runs had their own cutoff and k-meshes, with no correction. The electrons' responses are plain r²SCAN's. ε∞ is from our DFT code, by perturbation theory on a 3×3×3 mesh, with the cells as VASP had relaxed them. The ions' part of κ is VASP's, with Born charges from a finite field at one k-point. The spectrum is VASP's, of independent electrons on a 3×3×3 mesh, with the empty bands raised by HSE06's shift. Tauc's line is fitted where α is 30,000 to 200,000 per cm, and no gap is given where it ends well below the cells' lowest transitions. The index is at 633 nm, from our DFT code's ε∞, with that spectrum's dispersion.", "check_against_measurements": {"summary": "Against measurements on dense films and bulk glasses of oxides and oxynitrides, this method's mean error, and its root-mean-square error in a change, were: density 1% low and 5% (45 cases); Young's modulus 18% low and 21% (29 cases); index 1% high and 3% (34 cases); dielectric constant κ 3% low and 37% (76 cases); Tauc gap 13% low and 23% (31 cases, and 1 with no value). Over amorphous materials of all sorts, they were 1% high and 2% for 50 bond lengths, and 1% high and 13% for 53 coordination numbers. No formation energy or thermal conductivity was compared. Those cases had ε∞ from VASP's finite field at one k-point, so the index and κ with our DFT code's ε∞ haven't been compared with measurements.", "properties": {"density": {"bar": "met", "least_change_taken_as_resolved": "12%"}, "Young's modulus": {"bar": "missed, with an error in a change of 21% (23% among films), against a bar of 11% and 64% for predicting no change", "least_change_taken_as_resolved": "26%"}, "refractive index": {"bar": "missed, with an error in a change of 4.1% among films, against a bar of 3.5% and 19% for predicting no change", "least_change_taken_as_resolved": "7%"}, "dielectric constant κ": {"bar": "missed, with an error in a change of 37% (45% among films), against a bar of 15% and 90% for predicting no change", "least_change_taken_as_resolved": "57%"}, "mean bond length": {"bar": "missed, with an error in a change of 2.7% among films, against a bar of 2% and 22% for predicting no change", "least_change_taken_as_resolved": "4%"}, "mean coordination number": {"bar": "missed, with an error in a change of 13% (15% among films), against a bar of 10% and 69% for predicting no change", "least_change_taken_as_resolved": "17%"}}}, "atoms_in_the_cell": {"Al": 10, "O": 53, "Zn": 38}, "density_g_per_cm3": 4.873, "youngs_modulus_gpa": 93.383, "mean_coordination": 4.146, "mean_bond_length_angstrom": 1.939, "formation_energy_ev_per_atom": -1.936, "static_dielectric_constant": 11.038, "refractive_index": 1.952, "bulk_modulus_gpa": 94.351, "shear_modulus_gpa": 34.974, "electronic_dielectric_constant": 3.659, "hse06_gap_between_levels_at_gamma_ev": 2.923, "failures": [], "structure_from_the_learned_potential": {"cubic_cell_side_angstrom": 10.749, "positions_angstrom": {"Al": [[1.981, 3.115, 7.746], [7.195, 2.952, 1.888], [1.945, 1.626, 3.761], [8.85, 6.113, 5.783], [2.959, 8.289, 5.793], [4.751, 10.383, 10.493], [10.723, 8.313, 7.005], [7.142, 7.352, 3.241], [5.073, 2.884, 6.79], [2.344, 8.457, 10.649]], "O": [[7.534, 1.27, 1.465], [2.335, 5.925, 3.848], [0.248, 8.61, 3.05], [0.898, 1.803, 8.289], [10.216, 5.581, 4.74], [3.362, 8.09, 1.321], [5.564, 6.546, 2.976], [8.759, 3.695, 2.148], [0.631, 8.399, 0.203], [3.013, 10.028, 10.092], [9.699, 2.472, 5.999], [8.453, 1.989, 8.987], [10.733, 9.794, 7.917], [9.647, 10.478, 5.501], [3.229, 6.679, 6.61], [5.836, 7.321, 7.662], [3.559, 2.271, 7.655], [5.601, 0.895, 9.522], [1.159, 8.342, 5.672], [3.46, 2.356, 3.249], [0.104, 5.601, 1.826], [8.548, 5.119, 7.169], [1.741, 3.794, 6.164], [6.007, 6.036, 0.156], [4.861, 4.396, 5.766], [7.068, 1.173, 4.118], [8.391, 7.012, 2.0], [3.179, 4.764, 1.255], [1.955, 0.301, 2.515], [0.3, 6.948, 8.059], [5.373, 4.04, 8.375], [6.025, 3.695, 2.976], [6.284, 3.335, 0.363], [8.554, 5.254, 10.04], [6.737, 2.238, 6.885], [10.748, 0.23, 10.641], [3.105, 7.378, 9.467], [4.713, 0.032, 1.465], [7.057, 9.96, 7.042], [0.826, 2.992, 3.398], [8.591, 8.065, 9.551], [7.359, 9.013, 3.742], [3.544, 8.617, 4.178], [7.62, 6.135, 4.509], [2.996, 2.105, 10.532], [9.791, 0.604, 2.874], [0.23, 3.067, 0.355], [5.559, 8.935, 9.905], [9.165, 7.755, 6.305], [2.024, 4.434, 8.879], [4.695, 1.48, 5.583], [1.581, 0.754, 5.272], [3.483, 9.522, 6.925]], "Zn": [[6.31, 0.435, 5.729], [2.059, 6.241, 8.267], [10.738, 0.749, 6.837], [7.066, 8.508, 8.463], [10.149, 9.314, 9.682], [4.343, 8.456, 8.246], [8.387, 3.21, 7.257], [10.427, 7.47, 1.588], [7.745, 6.938, 0.169], [10.239, 2.284, 2.045], [7.776, 10.632, 2.745], [9.385, 6.239, 8.611], [0.128, 3.736, 5.155], [5.042, 5.716, 7.323], [3.519, 9.722, 2.607], [7.142, 0.76, 8.138], [5.256, 2.09, 3.823], [4.521, 2.607, 9.475], [0.317, 10.261, 1.705], [4.685, 7.322, 10.746], [5.939, 5.096, 4.332], [1.769, 0.693, 9.756], [2.949, 5.07, 5.461], [3.185, 0.586, 6.437], [9.827, 4.588, 0.493], [3.459, 1.545, 1.521], [1.73, 4.595, 2.53], [3.68, 7.036, 2.978], [8.974, 1.35, 4.613], [6.722, 4.629, 9.653], [2.078, 3.873, 10.698], [10.193, 1.893, 9.751], [7.173, 1.649, 10.433], [0.446, 9.959, 4.441], [5.082, 4.786, 1.445], [0.76, 7.05, 4.161], [9.218, 5.356, 3.028], [8.181, 9.23, 5.526]]}}, "structure_relaxed_by_dft": {"cubic_cell_side_angstrom": 10.707, "positions_angstrom": {"Al": [[1.97, 3.102, 7.708], [7.173, 2.915, 1.86], [1.919, 1.641, 3.756], [8.802, 6.092, 5.774], [2.955, 8.278, 5.782], [4.757, 10.352, 10.469], [10.692, 8.292, 6.992], [7.09, 7.303, 3.216], [5.039, 2.851, 6.749], [2.352, 8.442, 10.624]], "O": [[7.609, 1.255, 1.425], [2.318, 5.9, 3.836], [0.247, 8.57, 3.053], [0.888, 1.798, 8.249], [10.168, 5.569, 4.743], [3.37, 8.096, 1.337], [5.526, 6.485, 2.937], [8.723, 3.674, 2.143], [0.645, 8.417, 0.245], [3.022, 10.009, 10.076], [9.64, 2.471, 5.973], [8.414, 1.958, 8.908], [0.017, 9.771, 7.9], [9.556, 10.441, 5.508], [3.244, 6.664, 6.578], [5.851, 7.275, 7.651], [3.539, 2.256, 7.631], [5.579, 0.876, 9.449], [1.161, 8.327, 5.661], [3.407, 2.428, 3.24], [0.112, 5.571, 1.823], [8.494, 5.104, 7.158], [1.752, 3.749, 6.112], [5.992, 5.986, 0.141], [4.842, 4.36, 5.731], [7.007, 1.144, 4.069], [8.363, 6.978, 2.0], [3.167, 4.792, 1.238], [1.976, 0.324, 2.504], [0.317, 6.926, 8.036], [5.358, 4.009, 8.321], [6.004, 3.653, 2.942], [6.26, 3.284, 0.337], [8.526, 5.224, 9.994], [6.695, 2.208, 6.807], [10.693, 0.264, 10.609], [3.114, 7.363, 9.449], [4.738, 0.084, 1.478], [6.973, 9.877, 6.983], [0.783, 2.979, 3.375], [8.584, 8.054, 9.542], [7.297, 8.965, 3.715], [3.572, 8.601, 4.183], [7.576, 6.116, 4.502], [2.98, 2.122, 10.488], [9.78, 0.56, 2.903], [0.234, 3.054, 0.351], [5.576, 8.901, 9.906], [9.133, 7.721, 6.312], [1.988, 4.428, 8.825], [4.63, 1.44, 5.544], [1.539, 0.752, 5.248], [3.473, 9.492, 6.934]], "Zn": [[6.217, 0.366, 5.658], [2.085, 6.236, 8.231], [10.662, 0.758, 6.815], [7.076, 8.469, 8.438], [10.111, 9.315, 9.662], [4.373, 8.434, 8.23], [8.315, 3.205, 7.219], [10.394, 7.431, 1.589], [7.712, 6.91, 0.171], [10.182, 2.23, 2.012], [7.751, 10.564, 2.714], [9.373, 6.21, 8.588], [0.119, 3.726, 5.135], [5.028, 5.689, 7.279], [3.54, 9.721, 2.63], [7.115, 0.739, 8.039], [5.2, 2.078, 3.803], [4.522, 2.61, 9.459], [0.351, 10.206, 1.686], [4.684, 7.286, 0.026], [5.925, 5.041, 4.302], [1.763, 0.7, 9.713], [2.948, 5.044, 5.431], [3.116, 0.586, 6.45], [9.782, 4.565, 0.502], [3.44, 1.576, 1.519], [1.742, 4.551, 2.532], [3.647, 7.014, 2.966], [8.892, 1.356, 4.603], [6.709, 4.597, 9.591], [2.067, 3.897, 10.65], [10.148, 1.919, 9.689], [7.151, 1.592, 10.365], [0.382, 9.951, 4.41], [5.066, 4.759, 1.448], [0.757, 7.026, 4.173], [9.186, 5.323, 3.029], [8.131, 9.159, 5.491]]}}, "run_times": ["r²SCAN response to a field in our DFT code, 4 runs (99 to 101 atoms): 24 to 29 s each on one H100."]}